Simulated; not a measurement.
{"formula": "La6N5", "space_group": "C2/m", "property": "magnetic ground state among collinear orders", "method": {"name": "r²SCAN", "program": "dft", "known_error": "On metals with no moment on V to Ni or in an f shell in our tests, it told rightly whether a magnet has a net moment or is an antiferromagnet in 4 of 7, gave moments to 7 of 18 that have no magnetic order, and made weak magnets' moments several times too large. Its competing phases and elements may have used one too. Put on one zero, their energies agreed within 0.13 meV per atom in nine of ten, but about one magnetic run in fifty ended in another state."}, "notes": ["The moments are spins alone, and a site's is that within a sphere whose radius is about 0.4 of its atom's shortest bond.", "A label such as La1 counts that element's sites, in the structure's order.", "r²SCAN can give a metal moments that are too large, or that the real one lacks, and can choose the wrong order."], "caution": "Some of these results are doubtful; see the notes after them.", "values": {"magnetic_order": "ferromagnetic", "kind_of_order_is_decided_in_this_method": true, "net_moment_μB_per_formula_unit": 1.1, "magnetisation_T": 0.058, "site_moments_μB": {"La1": 0.03, "La2": 0.03}, "spin_polarisation_at_fermi_level_percent": -2, "list_of_orders": [{"order": "parallel spins", "energy_meV_per_magnetic_atom": 0}, {"order": "no moments", "energy_meV_per_magnetic_atom": 36}]}, "structure": {"cell": {"a": 6.51, "b": 11.267, "c": 6.49, "beta": 109.92}, "sites": [["La", "4i", 0.2329, 0, 0.7638], ["La", "8j", 0.2407, 0.1757, 0.2462], ["N", "2a", 0, 0, 0], ["N", "4g", 0, 0.3244, 0], ["N", "4h", 0, 0.1637, 0.5]], "relaxed_in": "r²SCAN", "starting_structure": "a calculated one from the Alexandria database"}, "ground_state": {"method": "r²SCAN", "program": "dft", "energy_above_hull_meV_per_atom": 0}, "notes_on_the_results": {"notes": ["By their coarse meshes of k-points, the list's energies can be several meV off.", "The polarisation is averaged over about 0.1 eV, and is negative since it favours the minority spin.", "The pairs that N bridges at over 140° are La–N–La at 4.99 to 5.38 Å (174 to 180°).", "This is the lowest state found from seven collinear starts. The list's distances and energies, per La, are from rougher runs with fewer k-points, on the structure relaxed from parallel spins. With the two compared states relaxed and with the full k-points, the best other state lies 35 meV per La higher. Most of the moment lies outside the spheres of the atoms that count as magnetic, so these energies aren't couplings between those atoms' spins."]}}